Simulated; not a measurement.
{"formula": "ScZr2Pt", "space_group": "Immm", "property": "relaxed structure and formation energy", "method": {"name": "r²SCAN", "program": "dft", "known_error": "On alloys and other crystals with few anions or none in our tests, it missed measured formation enthalpies by 0.05 eV per atom and volumes by 1.5% on average. Its competing phases and elements may have used any of our builds. Put on one zero, their energies agreed within 0.13 meV per atom in nine of ten, but about one magnetic run in fifty ended in another state."}, "notes": ["A learned potential took the relaxation's first steps, and DFT finished it. No distortion of lower symmetry was looked for, except any that an order of spins or orbitals brings, so the crystal may be unstable against one.", "The values with spin–orbit coupling rest on a further run, with no atom moved and the spins started along c. All the others leave it out.", "The hull is built from a list of measured and predicted phases of these elements, in the same method. Most of those were relaxed by a learned potential and then loosely by DFT, which in a few left the potential's cell as it was.", "In our tests the cohesive energies of 22 transition metals missed by 0.4 eV per atom on average, and a compound carries its elements' errors in proportion.", "The states at the Fermi level are averaged over about 0.1 eV.", "The formation energy is relative to hcp Sc (ferromagnetic in r²SCAN, unlike the real metal; the moments lower that metal by about 40 meV per Sc atom), ω-Zr (lower in r²SCAN than its usual form) and fcc Pt.", "Our list of phases has no other structure of this formula, so none was compared."], "caution": "Some of these results are doubtful; see the notes after them.", "structure": {"cell": {"a": 3.508, "b": 4.69, "c": 9.873}, "sites": [["Sc", "2a", 0, 0, 0], ["Zr", "4j", 0.5, 0, 0.2713], ["Pt", "2c", 0.5, 0.5, 0]], "relaxed_in": "r²SCAN", "before_relaxation": {"source": "a calculated one from the Alexandria database", "space_group": "Immm", "cell": {"a": 3.55, "b": 4.653, "c": 9.865}, "sites": [["Sc", "2a", 0, 0, 0], ["Zr", "4j", 0.5, 0, 0.2689], ["Pt", "2c", 0.5, 0.5, 0]]}}, "values": {"formation_energy_eV_per_atom": -0.607, "energy_above_hull_meV_per_atom": 127, "cohesive_energy_eV_per_atom": 5.88, "band_gap_eV": 0.0, "states_at_fermi_level_per_eV_per_atom": 0.62, "unenhanced_sommerfeld_coefficient_mJ_per_K2_per_mol_of_atoms": 1.47, "density_g_per_cm3": 8.64, "volume_Å3_per_atom": 20.3, "magnetic_order": "antiferromagnetic", "kind_of_order_is_decided_in_this_method": false, "net_moment_μB_per_formula_unit": 0.0, "formation_energy_with_spin_orbit_eV_per_atom": -0.602, "band_gap_with_spin_orbit_eV": 0.0, "states_at_fermi_level_with_spin_orbit_per_eV_per_atom": 0.61, "dimensions_of_bonding": 3, "is_polar": false, "nearest_neighbours_Å": {"Zr–Pt": 2.86, "Sc–Pt": 2.93}, "neighbours": {"Sc": "4 Pt at 2.93 Å, 8 Zr (4 at 3.20 and 4 at 3.26 Å) and 2 Sc at 3.51 Å", "Zr": "2 Pt at 2.86 Å, 6 Zr (4 at 2.96 and 2 at 3.51 Å) and 4 Sc (2 at 3.20 and 2 at 3.26 Å)", "Pt": "4 Zr at 2.86 Å and 4 Sc at 2.93 Å"}, "shortest_distances_of_other_pairs_Å": {"Pt–Pt": 3.51}, "lowest_mixture_of_other_formulas": [{"formula": "ScZrPt", "space_group": "Pnma", "share_of_atoms": 0.75, "formation_energy_eV_per_atom": -0.979, "structure_is_from": "our own calculations"}, {"formula": "Zr", "share_of_atoms": 0.25}], "energy_above_that_mixture_meV_per_atom": 127}, "notes_on_the_results": {"notes": ["The magnetic order is undecided, since the lowest states are too close to rank with confidence. DFT often gives a metal weak moments that the real one lacks, so this one's may not be real."]}, "run_times": {"relaxation_and_ground_state": ["The learned potential PET-MAD, first guess at the structure, which DFT may not use (4 atoms): 12 s on 4 vCPUs (AMD EPYC).", "r²SCAN single point, 10 runs: from 4 s (4 atoms, 432 k-points, light settings) to 58 s (8 atoms, 216 k-points, spin-polarised, light settings) on 4 vCPUs, summing to 3.4 min.", "r²SCAN single point, 5 runs (8 atoms, spin-polarised): from 11 s (240 k-points, light settings) to 36 s (1,440 k-points) on 16 vCPUs (AMD EPYC), summing to 99 s.", "r²SCAN relaxation, 3 runs (spin-polarised): from 11 s (4 atoms, 480 k-points, 6 steps) to 56 s (8 atoms, 1,440 k-points, 5 steps) on 16 vCPUs, summing to 2.0 min.", "r²SCAN single point with band energies (8 atoms, 1,440 k-points, bands at 255 k-points, spin-polarised): 40 s on 16 vCPUs (AMD EPYC).", "r²SCAN single point with density of states (8 atoms, 96 k-points, 768-point k-mesh for the density of states, spin-polarised): 20 s on 16 vCPUs (AMD EPYC).", "r²SCAN+SOC single point with density of states (8 atoms, 96 k-points, 768-point k-mesh for the density of states): 32 s on 16 vCPUs (AMD EPYC).", "Together these used 97 vCPU-minutes."]}}